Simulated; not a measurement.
{"formula": "PuOF", "space_group": "P4/nmm", "property": "magnetic ground state among collinear orders", "method": {"name": "r²SCAN+U (U = 1 eV on Pu)", "program": "our DFT code", "known_error": "Our tests don't give its error for the magnetic order of a compound of Np or Pu, and it can choose the wrong order, or give one to a crystal that really has none."}, "notes": ["The moments are spins alone, and a site's is that within a sphere whose radius is about 0.4 of its atom's shortest bond.", "The values with spin–orbit coupling rest on a further run, with no atom moved and the spins started along c. All the others leave it out.", "The moments on plutonium are the spins alone, without the orbital moment, which opposes the spin and is usually as large or larger. The real moments on plutonium, and their order, may be quite different, or they may vanish. With five 5f electrons plutonium's real moment is about 1 μB at most, and with six it is zero, so a larger spin here doesn't mean a larger real moment."], "caution": "Some of these results are doubtful; see the notes after them.", "structure": {"origin_choice": 2, "cell": {"a": 3.986, "c": 5.729}, "sites": [["Pu", "2c", 0.25, 0.25, 0.2157], ["O", "2a", 0.75, 0.25, 0], ["F", "2b", 0.75, 0.25, 0.5]], "relaxed_in": "r²SCAN+U (U = 1 eV on Pu)", "starting_structure": "a calculated one from the Materials Project"}, "values": {"magnetic_order": "antiferromagnetic", "kind_of_order_is_decided_in_this_method": true, "net_moment_μB_per_formula_unit": 0.0, "site_moments_μB": {"Pu": [4.41, -4.41]}, "with_spin_orbit": {"sizes_of_spin_moments_μB": {"Pu": 4.24}}, "without_it_on_the_same_k_points": {"sizes_of_spin_moments_μB": {"Pu": 4.41}}, "list_of_orders": [{"order": "the ground state's order (spins opposed in all of the Pu–Pu pairs at 3.75 Å, none at 3.93 Å and all at 4.31 Å)", "energy_meV_per_magnetic_atom": -6.7}, {"order": "spins opposed in all of the Pu–Pu pairs at 3.75 Å, none at 3.93 Å and none at 4.31 Å", "energy_meV_per_magnetic_atom": -5.9}, {"order": "spins opposed in half of the Pu–Pu pairs at 3.75 Å, all at 3.93 Å and half at 4.31 Å", "energy_meV_per_magnetic_atom": -4.5}, {"order": "spins opposed in half of the Pu–Pu pairs at 3.75 Å, none at 3.93 Å and half at 4.31 Å", "energy_meV_per_magnetic_atom": -4.3}, {"order": "parallel spins", "energy_meV_per_magnetic_atom": 0}]}, "ground_state": {"method": "r²SCAN+U", "program": "our DFT code", "energy_above_hull_meV_per_atom": 0}, "repeats": [{"of": "relaxation and ground state", "report": ["VASP relaxed PuOF again in r²SCAN+U, from our DFT code's structure and magnetic order, with VASP's own PAW files. Our DFT code's values are in brackets.", "It has space group P4/nmm, with a = 3.988 Å (3.986 Å), c = 5.727 Å (5.729 Å).", "Formation energy: −3.885 eV per atom (−3.903).", "Volume: 15.18 Å³ per atom (15.17).", "Gap: 1.41 eV (1.45).", "Largest site moment: 4.39 μB (4.41).", "VASP's U acts within its atomic spheres, on other orbitals than our DFT code's, so the codes differ more than they would without a U. VASP's fitted energies for Pu, O and F were matched to our DFT code's results, so the formation energies agree partly by construction.", "The repeat ended in the magnetic order that it was started in.", "VASP can't search for the lowest filling of the f orbitals, so it was started from the one that our DFT code found, and kept that. Started from free atoms instead, it finds the same filling."], "run_times": {"this_calculation": ["The learned potential PET-OMat, finite-difference Hessian to precondition DFT's relaxation (6 atoms): 7 s on 4 vCPUs (AMD EPYC).", "VASP, r²SCAN+U relaxation (6 atoms, 420 k-points, spin-polarised, 3 steps): 7.5 min on 16 vCPUs (AMD EPYC).", "VASP, r²SCAN+U single point (6 atoms, 420 k-points, spin-polarised): 4.4 min on 4 vCPUs (Intel Xeon).", "VASP, r²SCAN+U single point with band energies (6 atoms, 420 k-points, bands at 164 k-points, spin-polarised): 3.7 min on 16 vCPUs (AMD EPYC).", "Together these used 3.3 vCPU-hours."]}}], "notes_on_the_results": {"notes": ["By their coarse meshes of k-points, the list's energies can be several meV off.", "Spins are opposed in all of the Pu–Pu pairs at 3.75 Å and in none at 3.99 Å. The spins form alternating (001) layers, 2.5 to 3.3 Å apart.", "This is the lowest state found from ten collinear starts. The list's distances and energies, per Pu, are from rougher runs with fewer k-points, on the structure relaxed from parallel spins. With the two compared states relaxed and with the full k-points, this state lies 7.4 meV per Pu below parallel spins. The list leaves out further states, from −0.8 up.", "An order of the f orbitals strains the crystal by up to 1.6% and shifts atoms by up to 0.05 Å, which is averaged out in the structure that is given.", "The electrons with a U may settle in several states, and this is the lowest that a search found in this cell. The orbitals with a U have less symmetry than the starting structure, and the atoms were free to follow. An order of f orbitals can distort a crystal far more here than it really does."]}}